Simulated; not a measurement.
{"formula": "La2Cu3Zn4Al", "space_group": "P-4m2", "property": "plasma frequency and Fermi velocity", "method": {"name": "r²SCAN", "program": "The DFT code and BoltzTraP2 26.3.1", "known_error": "In our tests on 28 metals, its plasma frequencies missed the measured ones by 13% in the median and were mostly too high, most of all in the magnets Fe and FeSn, at 1.7 and 2.6 times the measured."}, "notes": ["BoltzTraP2 interpolated the bands from 702 irreducible k-points. The sums over the Fermi surface are at 300 K, without spin–orbit coupling. The plasma frequency is Drude's, unscreened. All electrons are taken to have one mean free path λ, which isn't calculated. Correlations that make electrons heavier are left out."], "values": {"plasma_frequency_eV": 4.46, "rms_fermi_velocity_1e5_m_per_s": 4.5, "resistivity_times_mean_free_path_1e-16_ohm_m2": 11.9, "lowest_plasma_frequency_eV": 3.39, "highest_plasma_frequency_eV": 4.91, "resistivity_times_mean_free_path_along_best_axis_1e-16_ohm_m2": 9.78, "resistivity_times_mean_free_path_along_worst_axis_1e-16_ohm_m2": 21.0}, "structure": {"cell": {"a": 4.183, "c": 10.632}, "sites": [["La", "2g", 0, 0.5, 0.2548], ["Cu", "1a", 0, 0, 0], ["Cu", "2g", 0, 0.5, 0.6292], ["Zn", "1c", 0.5, 0.5, 0.5], ["Zn", "1d", 0, 0, 0.5], ["Zn", "2g", 0, 0.5, 0.865], ["Al", "1b", 0.5, 0.5, 0]], "relaxed_in": "r²SCAN", "starting_structure": "a calculated one from the Alexandria database"}, "ground_state": {"method": "r²SCAN", "program": "dft", "energy_above_hull_meV_per_atom": 70, "magnetic_order": "none"}, "notes_on_the_results": {"notes": ["The plasma frequency is 4.91 eV in the ab plane and 3.39 along c, with a root mean square of 4.46. On their own k-mesh, these sums have 0.70 states per eV and atom at the Fermi level.", "The resistivity times λ is 9.78 × 10⁻¹⁶ Ω m² in the ab plane and 21.0 along c, with a harmonic mean of 11.9."]}, "run_times": {"this_property": ["r²SCAN single point with band energies (10 atoms, 256 k-points, bands at 50 k-points): 20 s on 4 vCPUs (AMD EPYC).", "r²SCAN single point with band energies, 6 runs (10 atoms, 256 k-points): from 11 s (bands at 126 k-points) to 38 s (bands at 320 k-points) on 16 vCPUs (AMD EPYC), summing to 2.7 min.", "BoltzTraP2, band interpolation and Boltzmann transport, 4 runs (10 atoms, 8 bands): from 5 s (50 irreducible k-points) to 9 s (702 irreducible k-points) on 4 vCPUs (AMD EPYC), summing to 25 s.", "Together these used 46 vCPU-minutes."]}}